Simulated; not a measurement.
{"material": "amorphous SiO₂/largely crystalline HfO₂ with an oxide layer of 75% Nb and 25% Li", "family": "dipole layers between amorphous silica and largely crystalline hafnia", "design": {"dopant": "Li", "codopant": "Nb", "share": 75}, "added_cations_1e14_per_cm2": {"Li": 1.81, "Nb": 5.44}, "method": "Learned potentials made this structure. NEP89 quenched the two films, and PET-MAD relaxed them, and then, with every mass set to 25 u, melted the middle of the stack at 5000 K, held it at 3200 K for 4.5 ps, cooled it to 1400 K in 9 ps and then to 100 K, and relaxed it. r²SCAN at 500 eV (PAW, Γ point, dipole correction) then relaxed it for up to 12 steps, towards 0.12 eV/Å. Atoms tagged 0 stayed where the potentials put them, and those tagged 2 moved as one body. The undoped stacks' and crystalline oxides' values were calculated beforehand in the DFT code, with the same PAW files. A threshold shift is the vacuum step of a blank, which is the same stack with a layer of HfO₂, less this stack's.", "check_against_measurements": "This method missed its check: for six elements, differences between mean shifts were 0.32 V off, where 0.25 was allowed and predicting no change gives 0.44. That supports a large change's direction, and not its size. The other quantities are unchecked. No measured shift was compared for Li. No measured shift was compared for Nb.", "limits": "There is no silicon channel, gate metal or fixed charge, and the layer was put at the interface by hand. The potentials have no explicit long-range electrostatics. PET-MAD's energies favour large dipoles more than r²SCAN's do, so it probably exaggerates differences between layers. The slab's free faces can set its gap. The melt's height is fixed by an assumed volume for each oxide, which the added thickness mostly repeats.", "note": "This is one small glass. Its step scatters from glass to glass by 0.6 to 1.2 V, depending on the layer, so only the mean of many is a prediction. A state's shares are as the DFT code divides it among the atoms, and another division would give other shares.", "zero_of_the_shifts": "The blank only adds HfO₂ to HfO₂, which should shift nothing, yet its vacuum step lies 0.26 ± 0.05 V from that of the stack with no layer, for an unknown cause. So the zero of these shifts is unsure by about that much, and those from the blank were mostly more negative than the measured ones.", "threshold_shift_of_all_cells_V": {"mean": -0.38, "standard_error": 0.066, "cells": 128, "mean_from_the_stack_with_no_layer": -0.116}, "r2SCAN": {"vacuum_step_hafnia_less_silica_eV": -0.959, "slab_gap_eV": 3.114, "highest_filled_state_shares": {"O": 0.94, "Si": 0.0, "Hf": 0.06, "Nb": 0.0, "Li": 0.0}, "lowest_empty_state_shares": {"O": 0.3, "Si": 0.02, "Hf": 0.0, "Nb": 0.68, "Li": 0.0}, "threshold_shift_V": -0.898, "largest_force_left_eV_per_angstrom": 0.119, "dopants": {"Li": {"effective_coordination_number": 3.25, "oxygen_bond_angstrom": 1.962, "share_of_its_oxygens_on_Si": 0.43, "share_of_its_oxygens_on_Hf": 0.57}, "Nb": {"effective_coordination_number": 4.41, "oxygen_bond_angstrom": 1.895, "share_of_its_oxygens_on_Si": 0.24, "share_of_its_oxygens_on_Hf": 0.6}}, "Si_O_Si_bridges": 44, "oxygens_on_one_Si": 8, "O_O_bonds": 0}, "structure_from_the_learned_potentials": {"cell_angstrom": [10.5, 10.5, 29.0], "elements": "O O Si O Si O O O O O Si Si O O O O O O O Si O O Si O O O O O Si O O O O Si O Si O Si O O Si O O O Si O O O Si O Si Si Si Si Si O O O O O O O O O Si Si Si Si O Si O Si Hf O O O Hf Hf O O O O O O Hf Hf O O O O O O O O O O O O O O O Hf Hf O O Hf Hf O O Hf Hf O O O Hf O O Hf Hf Hf O Hf O O O O O Hf O O Hf Hf O Hf O O O O Hf Hf O O Hf Hf Nb O O Nb Nb Nb Li O O O O O O O O O O O O O Nb Nb O Li", "tags": "000100110111100000111011001101010000010101100100101111111100111110000000112212212121222121111221222222112111122221221122112121122211211112121112111111111111111111111111", "positions_angstrom": [[3.497, 2.172, 6.172], [4.709, 10.22, 8.499], [0.591, 2.062, 8.534], [7.495, 2.58, 9.221], [2.102, 1.363, 6.182], [1.678, 7.81, 5.074], [0.614, 2.019, 10.148], [2.384, 6.323, 13.108], [9.574, 1.588, 8.19], [8.925, 0.49, 10.331], [6.86, 3.998, 9.624], [8.871, 5.66, 11.435], [5.685, 3.658, 10.7], [1.025, 2.388, 5.516], [9.637, 4.157, 6.265], [4.038, 8.484, 5.726], [7.383, 0.137, 8.141], [5.687, 0.768, 6.332], [4.951, 8.218, 10.322], [3.779, 6.039, 12.374], [9.942, 6.324, 10.412], [10.448, 8.305, 8.807], [4.607, 1.017, 9.491], [7.922, 4.841, 10.455], [1.365, 6.654, 7.454], [8.922, 6.267, 7.885], [8.098, 8.062, 9.916], [2.336, 7.845, 9.723], [2.509, 8.99, 5.832], [9.158, 9.135, 12.234], [2.26, 10.498, 5.307], [3.198, 0.974, 10.27], [4.19, 7.248, 8.102], [8.236, 1.189, 9.009], [9.948, 6.637, 5.539], [6.011, 10.142, 7.473], [7.526, 5.428, 5.845], [3.842, 7.251, 9.682], [5.747, 3.474, 6.246], [3.746, 9.66, 12.108], [4.978, 2.168, 6.786], [8.011, 6.822, 12.194], [9.951, 1.495, 12.477], [4.911, 2.234, 8.429], [9.001, 5.64, 6.393], [6.568, 9.08, 12.042], [5.216, 6.1, 6.206], [1.629, 1.094, 7.73], [10.356, 0.866, 11.052], [0.963, 3.523, 7.894], [5.006, 8.66, 11.87], [9.314, 7.213, 9.175], [5.991, 2.378, 11.682], [2.622, 0.251, 11.613], [4.537, 3.451, 14.039], [3.78, 5.976, 10.727], [5.029, 2.324, 12.969], [5.537, 8.722, 15.257], [6.573, 4.87, 8.299], [2.074, 9.091, 7.384], [7.516, 2.515, 12.234], [5.722, 1.081, 10.701], [5.445, 3.717, 15.348], [1.08, 10.265, 11.268], [7.928, 8.325, 11.533], [6.244, 4.941, 6.692], [4.938, 7.596, 6.734], [1.471, 7.997, 8.38], [6.199, 8.6, 7.006], [1.042, 6.544, 5.855], [1.518, 5.007, 5.572], [0.704, 3.779, 6.291], [8.82, 0.214, 18.264], [7.241, 7.379, 19.616], [6.328, 6.563, 22.111], [9.828, 4.04, 21.921], [6.368, 3.55, 19.679], [8.078, 5.448, 22.403], [8.074, 9.327, 23.857], [4.959, 4.64, 18.128], [6.328, 4.039, 21.919], [5.939, 2.048, 18.194], [2.828, 6.562, 22.112], [0.179, 10.301, 17.736], [4.578, 5.449, 22.403], [1.076, 0.2, 22.389], [8.081, 6.888, 23.923], [1.114, 3.173, 19.819], [9.827, 1.32, 22.103], [2.254, 8.616, 15.756], [7.855, 2.47, 20.282], [7.509, 4.093, 17.896], [4.811, 10.408, 20.237], [4.575, 9.328, 23.861], [4.578, 6.887, 23.926], [1.372, 5.867, 20.244], [6.325, 9.291, 21.907], [4.576, 4.074, 23.872], [9.828, 6.565, 22.101], [4.576, 1.632, 23.918], [9.828, 9.294, 21.905], [6.329, 8.038, 23.494], [3.018, 7.228, 20.039], [2.205, 0.526, 19.196], [2.828, 9.289, 21.907], [8.07, 6.115, 18.396], [9.484, 3.527, 19.937], [2.796, 5.886, 18.366], [9.961, 4.951, 18.516], [1.077, 5.448, 22.402], [9.828, 8.036, 23.488], [1.078, 4.074, 23.874], [1.077, 1.632, 23.92], [1.702, 8.141, 18.76], [2.828, 8.037, 23.494], [2.827, 1.315, 22.102], [0.095, 7.599, 14.374], [4.212, 1.183, 18.836], [9.828, 2.781, 23.501], [6.327, 2.781, 23.499], [0.266, 2.907, 14.464], [1.15, 1.828, 18.23], [8.076, 4.074, 23.875], [9.641, 7.402, 17.982], [2.826, 4.038, 21.918], [4.596, 7.819, 18.846], [6.989, 9.578, 17.819], [4.576, 0.199, 22.387], [1.073, 6.887, 23.923], [6.327, 1.315, 22.105], [6.892, 2.707, 16.458], [2.981, 4.127, 19.684], [8.077, 1.632, 23.922], [2.157, 9.64, 17.406], [9.682, 2.016, 18.588], [5.835, 1.085, 15.506], [8.012, 10.278, 20.105], [1.076, 9.327, 23.86], [1.965, 6.875, 14.998], [8.077, 0.202, 22.388], [4.036, 10.288, 17.43], [8.008, 5.047, 20.224], [6.4, 9.105, 19.755], [2.827, 2.781, 23.497], [9.792, 9.19, 14.036], [1.822, 1.167, 16.336], [8.141, 3.222, 14.849], [6.563, 9.979, 15.953], [1.629, 1.713, 14.536], [9.048, 2.998, 13.314], [5.349, 7.025, 14.643], [4.478, 2.838, 20.182], [2.421, 1.259, 12.856], [2.946, 2.852, 18.032], [3.873, 6.303, 15.821], [3.088, 3.057, 14.692], [9.492, 4.662, 12.544], [0.514, 0.003, 14.376], [8.249, 9.421, 15.027], [6.561, 6.563, 17.049], [4.482, 4.79, 13.105], [4.765, 7.32, 12.781], [1.024, 5.894, 16.448], [8.118, 1.101, 16.653], [0.689, 6.368, 18.214], [4.767, 6.354, 17.496], [4.303, 5.63, 20.394], [3.84, 3.647, 16.558]]}, "structure_after_r2SCAN": {"cell_angstrom": [10.5, 10.5, 29.0], "elements": "O O Si O Si O O O O O Si Si O O O O O O O Si O O Si O O O O O Si O O O O Si O Si O Si O O Si O O O Si O O O Si O Si Si Si Si Si O O O O O O O O O Si Si Si Si O Si O Si Hf O O O Hf Hf O O O O O O Hf Hf O O O O O O O O O O O O O O O Hf Hf O O Hf Hf O O Hf Hf O O O Hf O O Hf Hf Hf O Hf O O O O O Hf O O Hf Hf O Hf O O O O Hf Hf O O Hf Hf Nb O O Nb Nb Nb Li O O O O O O O O O O O O O Nb Nb O Li", "tags": "000100110111100000111011001101010000010101100100101111111100111110000000112212212121222121111221222222112111122221221122112121122211211112121112111111111111111111111111", "positions_angstrom": [[3.497, 2.172, 6.172], [4.709, 10.22, 8.499], [0.591, 2.062, 8.534], [7.504, 2.586, 9.202], [2.102, 1.363, 6.182], [1.678, 7.81, 5.074], [0.611, 2.016, 10.148], [2.383, 6.274, 13.045], [9.574, 1.588, 8.19], [8.925, 0.483, 10.319], [6.862, 3.995, 9.621], [8.874, 5.655, 11.427], [5.685, 3.64, 10.686], [1.025, 2.388, 5.516], [9.637, 4.157, 6.265], [4.038, 8.484, 5.726], [7.383, 0.137, 8.141], [5.687, 0.768, 6.332], [4.943, 8.22, 10.312], [3.789, 6.008, 12.334], [9.939, 6.32, 10.399], [10.448, 8.305, 8.807], [4.615, 1.015, 9.488], [7.911, 4.842, 10.458], [1.365, 6.654, 7.454], [8.922, 6.267, 7.885], [8.082, 8.05, 9.896], [2.337, 7.84, 9.719], [2.509, 8.99, 5.832], [9.175, 9.116, 12.175], [2.26, 10.498, 5.307], [3.206, 0.974, 10.257], [4.19, 7.248, 8.102], [8.236, 1.189, 9.009], [9.948, 6.637, 5.539], [6.011, 10.142, 7.473], [7.526, 5.428, 5.845], [3.842, 7.244, 9.676], [5.747, 3.474, 6.246], [3.74, 9.645, 12.096], [4.978, 2.168, 6.786], [8.007, 6.814, 12.183], [9.956, 1.456, 12.471], [4.911, 2.234, 8.429], [9.001, 5.64, 6.393], [6.566, 9.068, 12.024], [5.216, 6.1, 6.206], [1.629, 1.094, 7.73], [10.36, 0.846, 11.038], [0.963, 3.523, 7.894], [5.004, 8.648, 11.863], [9.312, 7.215, 9.171], [6.012, 2.361, 11.664], [2.622, 0.238, 11.588], [4.536, 3.424, 13.997], [3.798, 5.953, 10.689], [5.038, 2.295, 12.938], [5.583, 8.709, 15.134], [6.573, 4.87, 8.299], [2.074, 9.091, 7.384], [7.54, 2.502, 12.194], [5.742, 1.064, 10.682], [5.446, 3.692, 15.301], [1.085, 10.242, 11.225], [7.923, 8.314, 11.514], [6.244, 4.941, 6.692], [4.938, 7.596, 6.734], [1.471, 7.997, 8.38], [6.199, 8.6, 7.006], [1.042, 6.544, 5.855], [1.518, 5.007, 5.572], [0.704, 3.779, 6.291], [8.817, 0.18, 18.2], [7.269, 7.336, 19.537], [6.326, 6.494, 22.031], [9.826, 3.971, 21.841], [6.369, 3.502, 19.614], [8.076, 5.379, 22.323], [8.072, 9.258, 23.777], [4.968, 4.577, 18.042], [6.326, 3.97, 21.839], [5.937, 2.003, 18.116], [2.826, 6.494, 22.032], [0.176, 10.258, 17.677], [4.575, 5.38, 22.323], [1.074, 0.132, 22.309], [8.079, 6.819, 23.843], [1.109, 3.108, 19.757], [9.825, 1.251, 22.023], [2.245, 8.547, 15.696], [7.853, 2.41, 20.19], [7.529, 4.048, 17.829], [4.818, 10.355, 20.154], [4.573, 9.259, 23.781], [4.576, 6.818, 23.846], [1.374, 5.812, 20.157], [6.323, 9.222, 21.827], [4.574, 4.005, 23.792], [9.826, 6.497, 22.021], [4.574, 1.563, 23.838], [9.826, 9.225, 21.825], [6.326, 7.969, 23.413], [3.01, 7.18, 19.973], [2.216, 0.476, 19.114], [2.826, 9.22, 21.827], [8.088, 6.078, 18.316], [9.486, 3.475, 19.857], [2.805, 5.836, 18.289], [9.981, 4.899, 18.447], [1.075, 5.379, 22.322], [9.826, 7.967, 23.408], [1.076, 4.005, 23.794], [1.075, 1.563, 23.84], [1.711, 8.079, 18.674], [2.826, 7.968, 23.414], [2.825, 1.246, 22.021], [0.1, 7.556, 14.304], [4.216, 1.127, 18.759], [9.826, 2.713, 23.421], [6.325, 2.712, 23.419], [0.256, 2.872, 14.464], [1.151, 1.774, 18.161], [8.074, 4.005, 23.795], [9.666, 7.344, 17.878], [2.824, 3.97, 21.838], [4.591, 7.755, 18.786], [6.984, 9.548, 17.751], [4.574, 0.13, 22.307], [1.071, 6.818, 23.843], [6.325, 1.246, 22.025], [6.889, 2.673, 16.402], [2.974, 4.065, 19.615], [8.075, 1.563, 23.841], [2.162, 9.589, 17.333], [9.686, 1.97, 18.514], [5.847, 1.059, 15.418], [8.016, 10.22, 20.037], [1.074, 9.258, 23.78], [1.961, 6.812, 14.936], [8.075, 0.133, 22.308], [4.047, 10.227, 17.356], [8.008, 4.99, 20.141], [6.409, 9.054, 19.681], [2.825, 2.712, 23.417], [9.824, 9.157, 13.975], [1.845, 1.1, 16.273], [8.137, 3.212, 14.789], [6.58, 9.96, 15.877], [1.63, 1.683, 14.496], [9.073, 2.991, 13.283], [5.4, 6.975, 14.598], [4.47, 2.782, 20.107], [2.421, 1.264, 12.807], [2.936, 2.805, 17.954], [3.887, 6.279, 15.748], [3.082, 3.039, 14.644], [9.519, 4.656, 12.519], [0.578, -0.048, 14.3], [8.291, 9.4, 14.969], [6.565, 6.524, 16.982], [4.497, 4.763, 13.065], [4.765, 7.293, 12.748], [1.047, 5.791, 16.361], [8.12, 1.072, 16.585], [0.709, 6.305, 18.125], [4.771, 6.298, 17.428], [4.296, 5.572, 20.314], [3.829, 3.619, 16.509]]}, "run_times": ["melt and quench of 2 cells with the learned potential PET-MAD, 64 runs (168 atoms): 2,368 to 6,025 s each on 4 vCPUs (AMD EPYC, Intel Xeon).", "r²SCAN relaxation, 128 runs (168 atoms): 86 to 1,017 s each on 16 vCPUs (AMD EPYC, Intel Xeon).", "HSE06 single point, 4 runs (168 atoms): 381 to 480 s each on 16 vCPUs (AMD EPYC)."]}